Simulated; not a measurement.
{"formula": "Zn4P6N12Se", "space_group": "I-43m", "property": "elastic stiffness", "method": {"name": "r²SCAN, from the stresses under strains of about 1% with the atoms relaxed, at 0 K", "program": "dft", "known_error": "In our tests of r²SCAN on semiconductors and insulators without moments, the bulk modulus was typically 6% from the measured one (167 crystals), and the shear modulus 4%, mostly too high (57)."}, "notes": ["The constants are the independent ones, in Voigt's notation.", "The first three moduli are a polycrystal's, as Hill's means of Reuss's and Voigt's bounds, and they give the sound speeds and the Debye temperature. The hydrostatic bulk modulus is a single crystal's, in the limit of zero pressure. The minimum conductivity is Cahill's estimate of what vibrations alone would carry in the same solid fully disordered, at high temperature, and isn't the crystal's.", "An elastically stable crystal can still have unstable vibrations.", "The remaining notes are on the crystal's structure and ground state.", "The gap in r²SCAN is typically 20 to 30% too narrow, by our tests."], "values": {"bulk_modulus_GPa": 166, "shear_modulus_GPa": 86.0, "young_modulus_GPa": 220, "poisson_ratio": 0.28, "elastically_stable": true, "elastic_constants_GPa": {"C11": 254, "C12": 121, "C44": 102}, "density_g_per_cm3": 4.14, "hydrostatic_bulk_modulus_GPa": 166, "bulk_modulus_bounds_GPa": [166, 166], "shear_modulus_bounds_GPa": [84.0, 87.9], "universal_anisotropy_index": 0.23, "bulk_over_shear_modulus": 1.93, "young_moduli_along_x_y_z_GPa": [175, 175, 175], "linear_compressibilities_along_x_y_z_per_TPa": [2.01, 2.01, 2.01], "longitudinal_sound_speed_km_per_s": 8.22, "transverse_sound_speed_km_per_s": 4.55, "mean_sound_speed_km_per_s": 5.07, "debye_temperature_K": 658, "minimum_lattice_thermal_conductivity_W_per_m_K": 1.8}, "measured": ["Measured: density 4.12 g/cm³ (cubic, calculated from X-ray cell)."], "structure": {"cell": {"a": 8.225}, "sites": [["Zn", "8c", 0.1716, 0.1716, 0.1716], ["P", "12d", 0.25, 0.5, 0], ["N", "24g", 0.141, 0.141, 0.4128], ["Se", "2a", 0, 0, 0]], "relaxed_in": "r²SCAN", "starting_structure": "a calculated one from the Open Quantum Materials Database"}, "ground_state": {"method": "r²SCAN", "program": "dft", "energy_above_hull_meV_per_atom": 0, "magnetic_order": "none"}, "run_times": {"this_property": ["r²SCAN relaxation in a fixed cell for the elastic constants, 2 runs (23 atoms, 4×4×4 k-mesh): 71 s (6 steps) and 79 s (7 steps) on 16 vCPUs (Intel Xeon).", "r²SCAN relaxation in a fixed cell for the elastic constants (23 atoms, 4×4×4 k-mesh, 1 step): 18 s on 4 vCPUs (Intel Xeon).", "Together these used 41 vCPU-minutes."]}}